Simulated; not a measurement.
{"formula": "Ca3Fe2Ge3O12", "space_group": "Ia-3d", "property": "magnetic ordering temperature, exchange couplings and magnons", "method": {"name": "r²SCAN+U (U = 2.5 eV on Fe) fit to collinear orders' energies, with a classical Monte Carlo", "program": "The DFT code and UppASD 6.0.2", "known_error": "On oxides and fluorides with a U it was mostly too low, and came within a quarter of the measured ordering temperature for 7 of 9 in our first test but only 1 of 11 in a second, where it gave 0.1 to 2 times the measured one, and it was far too high for a ferromagnetic iodide."}, "notes": ["The couplings are from the energies of collinear orders, with the relaxed crystal held. 9 runs were made, in cells of up to 160 atoms. The k-meshes have 8 to 27 points.", "The Curie–Weiss temperature is much rougher than an ordering temperature, and can have the wrong sign where couplings compete.", "A coupling's neighbours are the number of such pairs that an atom of its first site has, on average.", "With the same couplings, quantum spins S would have mean-field and Curie–Weiss temperatures (S + 1)/S times as large as these classical ones.", "With a U the couplings and magnons may still be too strong. Classical spins order too low, which can hide that in the temperature.", "The remaining notes are on the crystal's structure and ground state.", "In our tests on oxides, the gap in r²SCAN with a U missed measured ones by 0.5 eV on average, and was about as often too wide as too narrow.", "r²SCAN+U can choose the wrong magnetic order, or give one to a crystal that really has none."], "caution": "Some of these results are doubtful; see the notes after them.", "values": {"neel_temperature_K": 11, "mean_field_temperature_K": 21, "curie_weiss_temperature_K": -43, "model_keeps_the_order": true, "magnon_bandwidth_meV": 2.9, "fastest_magnon_speed_km_per_s": 1.2, "mean_spins_with_what_they_induce_μB": {"Fe": 5.0}, "chief_couplings": [{"pair": "Fe–Fe", "distance_Å": 5.34, "neighbours": 2, "spins": "half opposed", "J_meV": -1.76}, {"pair": "Fe–Fe", "distance_Å": 5.34, "neighbours": 6, "spins": "half opposed", "J_meV": -0.35}, {"pair": "Fe–Fe", "distance_Å": 6.17, "neighbours": 6, "spins": "opposed", "J_meV": -0.91}]}, "measured": ["Measured: Néel temperature 11.5 K (garnet)."], "structure": {"cell": {"a": 12.339}, "sites": [["Ca", "24c", 0.125, 0, 0.25], ["Fe", "16a", 0, 0, 0], ["Ge", "24d", 0.375, 0, 0.25], ["O", "96h", 0.0341, 0.9485, 0.8477]], "relaxed_in": "r²SCAN+U (U = 2.5 eV on Fe)", "starting_structure": "a measured one from the Crystallography Open Database"}, "ground_state": {"method": "r²SCAN+U", "program": "dft", "energy_above_hull_meV_per_atom": 0, "magnetic_order": "antiferromagnetic"}, "notes_on_the_results": {"notes": ["They are fitted to E = −Σ J e·e over pairs of unit vectors, so a positive J favours parallel spins. There are 4 couplings, out to 8.7 Å, which take in those of longer bonds. Of the couplings, 1 is too small to tell from none, and taken as none. The fit misses the energies by 0.00 meV per spin, where those energies span 8.2 meV per spin.", "All of one atom's couplings add up to: Fe +5.45 meV. In such a sum each counts as positive where it favours this order. In the model, parallel spins lie 8.2 meV per spin above this order, with the structure held.", "In the model this order is stable against every small turn, so no spiral, canting or other order lies lower.", "Couplings that oppose this order cancel 34% of those that favour it. The Monte Carlo's figure is sensitive to errors in that share.", "The magnons are from linear spin-wave theory without anisotropy. The lowest branch's long waves travel at up to 0.69 km/s. Another branch, with little or no gap, reaches 1.2 km/s, by the same theory in our own scripts. The second is taken as the magnons' speed."]}, "run_times": {"this_property": ["r²SCAN+U single point, 9 runs (spin-polarised): from 19 s (80 atoms, 3×3×3 k-mesh) to 68 s (160 atoms, 2×2×2 k-mesh) on 16 vCPUs (AMD EPYC), summing to 6.2 min.", "UppASD, classical Heisenberg Monte Carlo temperature scan with the model's ground state and spin waves (16 spins and 112 couplings per cell, supercells of some thousands of spins): 25 s on 16 vCPUs (AMD EPYC).", "Together these used 1.8 vCPU-hours."]}}